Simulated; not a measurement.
{"property": "migration barrier of a dopant or an impurity", "host": "ZnTe", "host_structure": "zinc-blende", "guest": "Li", "defect": "interstitial Li", "charge": 1, "unpaired_electrons": 0, "choice_of_charge": "Only this charge was tried. It needn't be the stable one at a given Fermi level.", "definition": "The highest point of the lowest path that was found on which the guest can travel without end in at least one direction, counted from the defect's lowest form (a form is a relaxed local minimum), at a fixed charge and spin. As for diffusion in equilibrium, the path needn't pass through that form, though a guest that starts there has to get out of it first. The guest may take a host atom's site while that atom stays beside it (within 3.3 Å for the lowest form, unless the path has a lower one, and about 4.7 Å on the way, or 0.3 Å more in the larger cell). It leaves out the energy to form the defect, and any trapping at others.", "method": "Plane-wave PAW DFT in our DFT code, on the host's r²SCAN lattice, with the supercell fixed and all atoms free. Forms were relaxed from many starts and joined by climbing-image elastic bands, in r²SCAN at 420 eV, in 64 sites with 2×2×2 k-points. The search then went on from its low forms and hops in 128 sites with one mean-value k-point. In all it took 45 relaxations and 10 bands in r²SCAN. r²SCAN's barrier is from single points on the deciding structures, at 520 eV with 2×2×2 k-points. HSE06's adds to each of those the change from r²SCAN to HSE06 in the 64-site cell, where both relaxed the forms and the bands. HSE06 had no search of its own. The barrier has no spin polarisation. Single points at 420 eV, with the searches' k-points, then tested the lowest form and the highest saddle against r²SCAN's triplet and, if that lay under 2.5 eV above, against a start with opposite spins. Warnings about magnetism can come from those. A charged cell has a uniform background, and no correction, which would nearly cancel in a barrier. There is no zero-point, thermal, spin–orbit or added dispersion term.", "known_errors": "Against measured barriers of interstitials, r²SCAN missed 13 in covalent semiconductors, mostly silicon, by 0.11 eV on average (at worst 0.75 too low); 5 of H, Li and He in TiO₂, SnO₂ and In₂O₃ by 0.42 eV on average (at worst 1.15 too low); and 10 loosely measured ones, most in nitrides, by 0.43 eV on average (at worst 1.15 too low). HSE06 did about as well. None was of a halogen or in HfO₂, ZrO₂ or Al₂O₃, and a measured barrier can include trapping or be along a harder direction. The search can miss a lower form or path. A second one, with other random starts and twice the effort, moved 3 of 97 barriers by over 0.1 eV. VASP, on the same structures, came within 0.02 eV of 18 r²SCAN barriers of closed-shell defects in hosts with a gap, on average, and 0.11 at worst.", "migration_barrier_eV": {"r2SCAN": 0.35, "HSE06": 0.34}, "r2SCAN_barrier_is_for_travel": "in all three dimensions", "directions": {"about": "These are r²SCAN's as relaxed, and those by extent count from form A. Directions and planes are in the conventional cell, and stand for their equivalents, which together may span more dimensions than one path does. All but the lowest had a lighter search, and so are upper bounds.", "r2SCAN_barriers_by_extent_of_travel_eV": {"in all three dimensions": 0.34}}, "path": {"about": "Structures and energies here are r²SCAN's as relaxed, before the final single points, and energies count from form A. A letter stands for all of a form's copies by symmetry, and a hop may be taken either way. Up to five of the lowest forms are listed, with those on the path. Other atoms than those named may lie well off their sites.", "forms": {"A": {"r2SCAN_energy_eV": 0.0, "is": "Li between the sites. Nearest to the guest are 4 Zn at 2.77 to 2.78 Å and 6 Te at 3.05 Å."}, "B": {"r2SCAN_energy_eV": 0.02, "is": "Li between the sites. Nearest to the guest are 4 Te at 2.69 to 2.71 Å and 6 Zn at 3.11 to 3.12 Å."}}, "hops": [{"hop": 1, "between": ["A", "B"], "largest_moves": "Li by 2.6 Å", "r2SCAN_energies_along_it_eV": [0.0, 0.11, 0.34, 0.33, 0.11, 0.03], "is_the_highest": true}], "a_sequence_of_hops_that_repeats": [1, 1], "at_the_highest_saddle": "Nearest to the guest are 3 Te at 2.60 Å and 3 Zn at 2.70 Å."}, "r2SCAN_as_relaxed_by_sites_in_the_supercell_eV": {"64": 0.35, "128": 0.34, "64, for the larger cell's form and saddle": 0.35}, "structures": {"about": "The cells are the host's r²SCAN ones. The atoms are those within 4.5 Å of the guest, in Å from it, as r²SCAN relaxed them. The saddle needn't lie beside the lowest form.", "space_group": "F-43m (216)", "conventional_cell_ang": [[6.114, 0.0, 0.0], [0.0, 6.114, 0.0], [0.0, 0.0, 6.114]], "supercell_ang": [[0.0, 12.227, 12.227], [12.227, 0.0, 12.227], [12.227, 12.227, 0.0]], "lowest_form": ["Li 0.00 0.00 0.00", "Zn -1.60 1.60 1.60", "Zn -1.60 -1.60 -1.60", "Zn 1.61 -1.60 1.60", "Zn 1.61 1.60 -1.60", "Te -3.05 0.00 0.00", "Te 0.00 0.00 3.05", "Te 0.00 0.00 -3.05", "Te 0.00 3.05 0.00", "Te 0.00 -3.05 0.00", "Te 3.05 0.00 0.00"], "highest_saddle": ["Li 0.00 0.00 0.00", "Te 0.85 -2.30 -0.86", "Te 0.86 0.86 2.30", "Te -2.30 0.86 -0.86", "Zn -0.76 2.48 0.76", "Zn -0.76 -0.76 -2.48", "Zn 2.48 -0.76 0.76", "Te -2.22 -2.22 2.22", "Zn -3.79 -0.71 0.71", "Zn -0.71 -0.71 3.79", "Zn -0.71 -3.79 0.71", "Te 3.88 0.82 -0.82", "Te 0.81 3.88 -0.82", "Te 0.81 0.82 -3.88", "Zn 2.34 2.35 -2.35"]}, "warnings_in_any_run_including_those_set_aside": {"cutoff_below_recommended": "The cutoff of 420 eV is below the recommended 500 eV.", "neb_end_point": "The last end point is roughly 0.005 eV above its minimum, with a residual force of 0.0451 eV/Å, so the barrier from this end point is underestimated.", "lost_moment": "An atom or the cell lost its initial magnetic moment."}, "run_times": ["a first look at one charge, with several r²SCAN relaxations side by side, in our DFT code (65 atoms): 752 s on 16 vCPUs (AMD EPYC).", "a stretch of the search, which is many r²SCAN relaxations and elastic bands, in our DFT code, 2 runs (65 to 129 atoms): 1,189 to 4,516 s each on 16 vCPUs (AMD EPYC).", "r²SCAN single point, in our DFT code, 2 runs (65 atoms): 79 to 88 s each on 16 vCPUs (AMD EPYC).", "r²SCAN single point, at the higher cutoff and on the finer mesh, in our DFT code, 3 runs (129 atoms): 197 to 216 s each on 16 vCPUs (AMD EPYC).", "relaxations in r²SCAN and then in HSE06, in our DFT code, 2 runs (65 atoms): 386 to 419 s each on 16 vCPUs (AMD EPYC).", "elastic bands in r²SCAN and then in HSE06, with their ends' relaxations, in our DFT code (65 atoms): 616 s on 32 vCPUs (AMD EPYC).", "HSE06 single point, in our DFT code (65 atoms): 341 s on 16 vCPUs (AMD EPYC).", "r²SCAN single points that test a closed shell against spin-polarised states, in our DFT code (129 atoms): 442 s on 16 vCPUs (AMD EPYC).", "r²SCAN and HSE06 single points that test a closed shell against spin-polarised states, in our DFT code, 2 runs (65 atoms): 1,902 to 2,249 s each on 16 vCPUs (AMD EPYC)."]}